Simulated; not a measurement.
{"formula": "KNiNpS3", "space_group": "Cmcm", "property": "band gap", "method": {"name": "HSE06, without phonons or spin–orbit coupling", "program": "dft", "known_error": "We have no test on such magnets, and in our tests on four magnetic dioxides of actinides HSE06 missed the measured gap by 0.3 eV on average."}, "notes": ["HSE06's band edges were sought on its k-mesh, at points where the ground state's bands lie at or near their edges, and where its own levels pointed to a narrower gap. So a place that symmetry doesn't fix is usually taken from those bands, and is only rough.", "HSE06 can open a false gap in a magnetic chalcogenide, pnictide or intermetallic compound of V, Cr, Fe, Co or Ni that is really a metal, or make a real gap far too wide: in one of our tests three times the measured one.", "Spin–orbit coupling, which is left out, splits a partly filled f shell, and may change this gap markedly.", "Coordinates of k are in the reciprocal axes of the conventional cell.", "The remaining notes are on the crystal's structure and ground state.", "A partly filled 5f shell has several states in r²SCAN, and a calculation can end in one that is up to 0.1 eV per atom above the lowest, with another gap and another ranking of the magnetic orders.", "The ground state's moments on neptunium are the spins alone, without the orbital moments that spin–orbit coupling brings. The real moments on neptunium, and their order, may be quite different, or they may vanish.", "r²SCAN puts the filled 5f levels of neptunium too high and the empty ones too low, so the real gap may be much wider than r²SCAN's.", "r²SCAN can choose the wrong magnetic order, or give one to a crystal that really has none."], "caution": "The crystal's structure or ground state is in some doubt; see the notes after the results.", "structure": {"cell": {"a": 4.001, "b": 13.602, "c": 10.434}, "sites": [["K", "4c", 0, 0.259, 0.25], ["Ni", "4c", 0, 0.5343, 0.25], ["Np", "4a", 0, 0, 0], ["S", "4c", 0, 0.9483, 0.25], ["S", "8f", 0, 0.3759, 0.567]], "relaxed_in": "r²SCAN", "starting_structure": "a calculated one from the Open Quantum Materials Database"}, "values": {"band_gap_eV": 1.82, "gap_type": "indirect", "valence_top_at": "zone-boundary point k = (0, 1, 0)", "conduction_bottom_at": "near k = (0.33, 1, 0)", "least_direct_gap_eV": 1.96, "least_direct_gap_at": "near k = (0.33, 0, 0)", "band_gap_with_spin_orbit_eV": null}, "ground_state": {"method": "r²SCAN", "program": "dft", "energy_above_hull_meV_per_atom": 0, "band_gap_eV": 0.35, "band_gap_with_spin_orbit_eV": 0.31, "magnetic_order": "antiferromagnetic"}, "notes_on_the_results": {"notes": ["HSE06 with spin–orbit coupling isn't set up here for magnets. The change that the coupling makes in r²SCAN would leave a gap of 1.78 eV, but what it does to this partly filled shell there needn't hold in HSE06.", "The remaining notes are on the crystal's structure and ground state.", "In its magnetic order, a distortion shifts atoms by up to 0.02 Å, which is averaged out in the structure that is given."]}, "run_times": {"this_property": ["HSE06 single point with band energies, 2 runs (12 atoms, 24 k-points, bands at 7 k-points, spin-polarised): 6.5 to 13 min each on 16 vCPUs.", "PBEsol+U single point, 2 runs (12 atoms, 12 k-points, spin-polarised): 16 to 53 s each on 4 vCPUs (Intel Xeon).", "PBEsol+U search for the lowest filling of the orbitals (12 atoms, 12 k-points, spin-polarised, light settings): 3.1 min on 4 vCPUs (Intel Xeon).", "Together these used 5.6 vCPU-hours."]}}